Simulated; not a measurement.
{"title": "The residual resistivity of AuAl2 (fluorite) with a long-range order of 0.74", "composition, at.%": {"Al": 66.7, "Au": 33.3}, "the perfect crystal": "AuAl2 (fluorite), Fm-3m (225)", "series": ["The residual resistivity of AuAl2 (fluorite) as it loses its order", "The residual resistivity of aluminides with a long-range order of about 0.75"], "method": "The Kubo–Greenwood formula, summed by our own script on the levels and velocities of plane-wave PAW DFT in VASP 6.6.1, in r²SCAN, PBEsol and LDA, all on structures that PBEsol relaxed at 400 eV on 2×2×2 k-points. Each method has one self-consistent run on each cell, on 8 other inequivalent k-points, at 400 eV, with a Gaussian smearing of 0.1 eV and the PBE PAW datasets Al and Au. The runs have no spin, and no moments were tried. A periodic cell conducts perfectly by itself, so each one's conductivity, as a mean over directions, was summed with an added scattering rate η of 0.1 to 0.5 eV (a Lorentzian's half width), and fitted to 1/(ρ + aη) + cη. The result is the cells' mean ρ, and the extrapolation is our own. The atoms are at rest, so it leaves out phonons, as well as grain boundaries, surfaces, spin–orbit coupling and localisation beyond the cell.", "structures found by": "Three supercells of different shapes each had 138 Al and 69 Au sites. In each, 12 random atoms of each element swapped places. The long-range order is 1 less the shares of each element's sites that hold the other, so that 0 is random. Each cell was shaken and relaxed on the learned potential PET-MAD, and PBEsol then relaxed its atoms and its cell. The disorder is frozen in, and wasn't annealed. We didn't calculate whether the crystal would hold so much, or would hold it in this form, so a real film may instead have other defects, clusters or a second phase.", "our tests": "We compared about 680 of our results with about 3 defects for each 100 sites, in PBEsol, with the dilute limit by another method and program, which they needn't match exactly. In hosts with ample carriers, about 530 defects with no spin gave a median of 0.99 times that limit, with four fifths between 0.78 and 1.22 times, and all between 0.3 and 2.5. Another 70 weak scatterers, whose limit is under 5 µΩ·cm, gave 0.8 to 2.3 times, and 34 that were run with spin 0.2 to 1.9. In semimetals and other hosts with few carriers, 46 gave 0.1 to 3.3 times. That leaves out the cases that we call unresolved and ten whose guests lay in another place, and no larger amount was compared. The functionals share these errors, so their spread is no bound on them.", "lab check": "This method narrowly passed its lab check on crystals. r²SCAN (or PBEsol, for three with moments) was off by a factor of 1.32 on average, where our limit for passing is 1.35, against the measured residual resistivities of 21 crystals with 2 to 26% of vacancies or solutes. It gave 0.6 to 1.3 times the measured value, but 3.5 times for one nitride whose perfect crystal is unstable. It put in the right order all ten pairs that differ only in amount, and whose measured values differ by over 20%. None had interstitials or exchanged atoms, and none was of NiAl, TiN, Ru, Mo, Rh or Ir.", "doubts": ["Spin–orbit coupling, which these values lack, raised the resistivity of a lone defect of their sort by 41% in our other runs."], "results": {"r²SCAN": {"the residual resistivity, in µΩ·cm": 29.4, "the same from each cell alone, µΩ·cm": [29.3, 34.9, 24.0], "the same from η of 0.2 to 0.6 eV, µΩ·cm": 30.6, "the same for the perfect crystal, which should give zero, µΩ·cm": 0.5, "states at the Fermi level, per eV and atom": 0.29, "the perfect crystal's states there": 0.32, "energy over the perfect crystal, eV per atom": 0.146}, "PBEsol": {"the residual resistivity, in µΩ·cm": 27.1, "the same from each cell alone, µΩ·cm": [27.5, 31.6, 22.2], "the same from η of 0.2 to 0.6 eV, µΩ·cm": 28.3, "the same for the perfect crystal, which should give zero, µΩ·cm": 0.4, "states at the Fermi level, per eV and atom": 0.3, "the perfect crystal's states there": 0.33, "energy over the perfect crystal, eV per atom": 0.137}, "LDA": {"the residual resistivity, in µΩ·cm": 26.9, "the same from each cell alone, µΩ·cm": [27.5, 31.3, 22.0], "the same from η of 0.2 to 0.6 eV, µΩ·cm": 28.2, "the same for the perfect crystal, which should give zero, µΩ·cm": 0.4, "states at the Fermi level, per eV and atom": 0.31, "the perfect crystal's states there": 0.33, "energy over the perfect crystal, eV per atom": 0.143}}, "the methods' range, as % of their mean": 9, "each element's rough share of the states at the Fermi level within the atoms' spheres, in r²SCAN, %": {"Al": 39, "Au": 61}, "the relaxed cells, in PBEsol": {"density, g/cm³": 7.57, "the perfect crystal's density, g/cm³": 7.71, "swelling over the perfect crystal with as many sites, % by volume (unsure by 0.5 points or more)": 1.9, "the largest principal strain of any cell against the perfect crystal, at equal volumes, % (unsure by up to 2 points)": 0.7, "rms move of the atoms from their sites, Å": 0.14, "shortest and typical distance from an atom of the first element to the nearest of the second, Å": {"Au–Au": [2.73, 2.81], "Au–Al": [2.46, 2.55], "Al–Al": [2.6, 2.71]}}, "the first cell": {"vectors, Å": [[6.033, -9.074, 9.092], [-12.072, -9.048, -3.001], [9.058, -9.028, -12.082]], "atoms, Å": [["Al", 1.46, -16.59, -10.5], ["Al", 4.51, -13.52, -7.51], ["Al", 4.57, -13.48, -10.61], ["Al", 7.52, -10.43, -7.51], ["Al", 2.98, -15.04, -12.01], ["Al", 7.61, -10.46, -10.46], ["Al", -1.5, -16.47, -10.53], ["Al", 1.5, -19.67, -7.45], ["Al", 4.52, -16.61, -4.47], ["Al", 4.59, -16.57, -7.49], ["Al", 7.47, -13.46, -4.5], ["Al", 3.03, -18.12, -9.0], ["Al", 7.54, -13.46, -7.48], ["Al", -1.51, -19.57, -7.56], ["Al", 6.07, -15.01, -9.05], ["Al", -1.49, -19.56, -10.47], ["Al", 1.53, -16.58, -7.45], ["Al", 4.54, -19.56, -4.47], ["Al", 7.7, -16.53, -1.54], ["Al", 7.59, -16.57, -4.48], ["Al", 10.54, -13.56, -1.56], ["Al", 10.59, -13.52, -4.5], ["Al", 1.54, -19.56, -4.52], ["Al", 7.61, -19.53, -1.6], ["Al", 4.47, -7.52, -7.53], ["Al", 10.61, -16.54, -1.5], ["Al", 1.49, -22.64, -4.42], ["Al", 4.55, -19.75, -1.41], ["Al", 1.33, -10.52, -7.52], ["Al", -1.5, -16.57, -7.51], ["Al", 1.56, -13.62, -4.46], ["Al", 1.53, -13.6, -7.46], ["Al", 4.43, -10.54, -4.55], ["Al", 4.49, -10.46, -7.55], ["Al", -4.5, -16.56, -7.54], ["Al", 2.95, -12.04, -9.08], ["Al", -4.56, -16.45, -10.53], ["Al", -1.51, -13.47, -7.62], ["Al", 1.53, -16.6, -4.49], ["Al", 4.47, -13.56, -1.41], ["Al", 4.53, -13.52, -4.53], ["Al", 7.48, -10.63, -1.5], ["Al", 7.58, -10.51, -4.59], ["Al", -1.48, -16.55, -4.56], ["Al", 1.54, -19.75, -1.59], ["Al", 4.5, -16.84, 1.48], ["Al", 4.45, -16.55, -1.44], ["Al", 7.53, -13.64, 1.62], ["Al", 7.6, -13.53, -1.43], ["Al", -1.49, -19.6, -1.54], ["Al", 6.03, -15.04, -2.95], ["Al", -1.53, -19.58, -4.61], ["Al", 1.54, -16.55, -1.52], ["Al", 7.58, -16.59, 1.47], ["Al", -7.72, -13.48, -7.52], ["Al", 10.73, -13.62, 1.49], ["Al", -4.6, -10.61, -7.5], ["Al", -4.57, -13.64, -7.6], ["Al", -1.49, -10.6, -4.59], ["Al", 1.42, -7.43, -4.53], ["Al", -1.52, -13.59, -4.48], ["Al", 1.53, -10.49, -1.5], ["Al", 1.49, -10.56, -4.47], ["Al", 4.5, -7.5, -1.48], ["Al", 4.35, -7.56, -4.5], ["Al", -4.5, -13.59, -4.51], ["Al", -1.51, -16.58, -1.53], ["Al", 1.26, -13.3, 1.77], ["Al", -3.05, -18.09, -3.05], ["Al", 1.5, -13.56, -1.54], ["Al", 4.4, -10.57, 1.56], ["Al", 4.51, -10.58, -1.45], ["Al", -4.65, -16.67, -1.49], ["Al", -4.52, -16.49, -4.55], ["Al", -1.56, -13.61, -1.42], ["Al", 6.02, -9.04, -3.02], ["Al", 1.53, -16.71, 1.63], ["Al", 4.79, -13.62, 4.61], ["Al", 0.06, -18.11, -0.05], ["Al", 4.56, -13.57, 1.59], ["Al", 7.65, -10.74, 4.56], ["Al", 2.9, -15.02, 0.18], ["Al", 7.49, -10.59, 1.53], ["Al", -1.68, -16.71, 1.47], ["Al", -7.55, -10.56, -4.76], ["Al", -4.51, -10.61, -4.51], ["Al", -1.53, -7.59, -1.54], ["Al", -1.61, -7.59, -4.55], ["Al", 1.54, -4.54, -1.33], ["Al", -4.49, -13.64, -1.55], ["Al", -1.53, -10.7, 1.47], ["Al", -1.54, -10.52, -1.56], ["Al", 1.52, -7.56, 1.63], ["Al", 1.47, -7.58, -1.52], ["Al", -7.67, -13.63, -1.55], ["Al", -7.53, -13.59, -4.51], ["Al", -4.54, -10.66, -1.47], ["Al", 1.63, -10.3, 4.32], ["Al", 4.51, -7.63, 4.6], ["Al", 4.56, -7.61, 1.54], ["Al", -4.36, -13.7, 1.64], ["Al", -1.51, -16.62, 4.54], ["Al", 4.61, -10.58, 7.71], ["Al", 4.67, -10.63, 4.66], ["Al", -4.52, -16.58, 4.63], ["Al", -4.61, -16.64, 1.55], ["Al", -1.47, -13.61, 4.38], ["Al", -10.52, -10.52, -4.43], ["Al", -7.58, -7.58, -1.47], ["Al", -7.55, -10.61, -1.37], ["Al", 4.53, -16.59, -10.55], ["Al", -4.51, -7.4, -1.62], ["Al", -1.26, -4.5, 1.54], ["Al", -6.1, -9.15, -2.98], ["Al", -1.52, -4.51, -1.41], ["Al", -10.54, -10.67, -1.45], ["Al", -4.5, -10.59, 1.52], ["Al", 7.66, -16.54, -7.46], ["Al", -6.02, -12.23, 0.09], ["Al", -1.59, -7.58, 1.42], ["Al", 10.57, -13.64, -7.6], ["Al", 1.5, -19.66, -10.52], ["Al", 4.53, -22.64, -7.42], ["Al", 7.66, -19.54, -4.6], ["Al", -1.54, -10.54, 4.59], ["Al", 10.61, -16.56, -4.67], ["Al", 1.53, -22.62, -7.47], ["Al", -7.56, -13.67, 1.67], ["Al", 4.51, -19.59, -7.36], ["Al", 7.63, -22.53, -4.61], ["Al", 4.56, -10.46, -10.55], ["Al", 10.69, -19.68, -4.41], ["Al", 13.53, -16.6, -1.53], ["Al", 0.21, -12.03, 5.92], ["Al", 13.63, -16.59, -4.45], ["Al", 4.58, -22.62, -4.41], ["Al", -1.4, -16.61, -13.59], ["Al", 1.26, -13.53, -10.56], ["Au", 0.01, -18.11, -12.0], ["Au", 6.18, -12.0, -11.91], ["Au", 0.02, -21.11, -9.02], ["Au", 9.02, -11.94, -8.89], ["Au", 3.03, -21.14, -5.92], ["Au", 6.07, -18.04, -5.98], ["Au", 8.96, -14.91, -5.91], ["Au", 6.18, -20.98, -3.14], ["Au", 1.38, -22.77, -1.56], ["Au", 9.16, -18.06, -3.07], ["Au", 12.07, -15.07, -3.03], ["Au", -1.47, -13.51, -10.61], ["Au", -2.98, -15.21, -12.23], ["Au", -3.01, -18.01, -9.05], ["Au", 0.07, -15.13, -8.92], ["Au", 6.02, -8.97, -9.03], ["Au", 0.02, -18.09, -6.03], ["Au", 3.08, -15.1, -6.0], ["Au", 5.98, -11.97, -6.05], ["Au", -0.08, -21.01, -3.15], ["Au", 3.04, -18.11, -2.94], ["Au", 9.01, -12.02, -3.04], ["Au", 6.16, -17.98, -0.19], ["Au", 9.1, -15.04, 0.03], ["Au", -6.2, -15.18, -8.87], ["Au", -1.31, -10.57, -7.64], ["Au", -3.19, -12.03, -9.01], ["Au", -2.99, -15.04, -6.06], ["Au", 0.08, -12.19, -5.9], ["Au", 2.91, -9.05, -6.05], ["Au", -0.01, -15.09, -3.0], ["Au", 3.05, -12.07, -2.98], ["Au", 6.01, -12.09, 0.06], ["Au", 1.48, -4.52, -4.66], ["Au", 5.9, -15.29, 2.9], ["Au", -1.38, -19.48, 1.47], ["Au", -4.66, -7.62, -4.31], ["Au", 9.14, -12.06, 2.82], ["Au", -5.99, -12.19, -5.99], ["Au", -3.06, -9.13, -6.03], ["Au", -6.05, -15.09, -3.0], ["Au", -3.01, -12.08, -3.0], ["Au", -0.03, -9.04, -3.06], ["Au", 3.0, -6.06, -2.91], ["Au", -1.63, -13.45, 1.46], ["Au", -3.13, -15.24, -0.07], ["Au", 1.6, -10.61, 1.63], ["Au", 0.03, -12.01, -0.19], ["Au", 3.06, -8.97, -0.04], ["Au", -4.72, -4.47, -1.41], ["Au", -3.15, -18.07, 3.11], ["Au", 1.32, -13.71, 4.51], ["Au", -0.13, -15.3, 2.84], ["Au", 3.23, -12.16, 3.23], ["Au", 6.03, -9.15, 3.07], ["Au", 6.08, -12.07, 6.28], ["Au", -8.89, -11.94, -3.08], ["Au", -2.83, -5.94, -3.0], ["Au", -3.12, -9.05, -0.05], ["Au", 1.52, -4.5, 1.53], ["Au", -0.06, -6.18, -0.04], ["Au", -6.01, -15.12, 3.11], ["Au", -3.15, -11.97, 3.2], ["Au", 1.45, -7.61, 4.62], ["Au", -0.27, -9.05, 2.95], ["Au", 3.19, -6.1, 3.07], ["Au", -2.93, -15.08, 6.09], ["Au", 3.16, -9.2, 6.18], ["Au", -2.96, -18.07, -15.01]]}, "run_times": ["relaxations with the learned potential PET-MAD, and not DFT, 4 runs (207 atoms): 21 to 39 s each on 4 vCPUs (Intel Xeon).", "PBEsol relaxation, in VASP, 4 runs (207 atoms): 376 to 1,368 s each on 32 vCPUs (AMD EPYC, Intel Xeon).", "r²SCAN single point with optical matrix elements, in VASP, 6 runs (207 atoms): 2,071 to 3,749 s each on 32 vCPUs (AMD EPYC, Intel Xeon).", "PBEsol single point with optical matrix elements, in VASP, 6 runs (207 atoms): 1,274 to 1,798 s each on 32 vCPUs (AMD EPYC).", "LDA single point with optical matrix elements, in VASP, 6 runs (207 atoms): 1,201 to 1,751 s each on 32 vCPUs (AMD EPYC, Intel Xeon)."]}